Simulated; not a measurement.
{"formula": "Mg(OH)2", "space_group": "P-3m1", "property": "relaxed structure and ground state", "method": {"name": "BLYP", "program": "dft", "in_general": "The crystal is relaxed with density functional theory in a plane-wave PAW code, using BLYP, a GGA functional, with spin. DFT starts from a learned potential's guess (PET-MAD or PET-OMat) where that lies near the starting structure, and from the starting structure too where the guess goes far. A few collinear magnetic orders are tried wherever a moment survives, and the relaxation keeps the starting symmetry unless such an order lowers it. All this is at 0 K, for perfectly ordered crystals, without zero-point energy, spin–orbit coupling, a Hubbard U or long-range dispersion forces."}, "structure": {"cell": {"a": 3.209, "c": 5.099}, "sites": [["Mg", "1a", 0, 0, 0], ["O", "2d", "1/3", "2/3", 0.2041], ["H", "2d", "1/3", "2/3", 0.3935]], "relaxed_in": "BLYP", "starting_structure": "a measured one from the Crystallography Open Database", "before_relaxation": {"space_group": "P-3m1", "cell": {"a": 3.142, "c": 4.766}, "sites": [["Mg", "1a", 0, 0, 0], ["O", "2d", "1/3", "2/3", 0.2216], ["H", "2d", "1/3", "2/3", 0.4303]]}}, "values": {"volume_Å3_per_atom": 9.1, "density_g_per_cm3": 2.13, "formation_energy_eV_per_atom": -1.781, "band_gap_eV": 3.94, "least_direct_gap_eV": 3.94, "magnetic_order": "none"}, "measured": ["Measured at an unlisted temperature: a = 3.142 Å and c = 4.766 Å (Neues Jahrbuch für Mineralogie. Monatshefte, page 137, 1967; COD 1000054). The relaxed volume is 11.6% larger. In the measured cell, the relaxed fractional coordinates put every atom but H within 0.09 Å of its measured place, and every H within 0.18 Å. A measured place of H is often rough, above all where it was found with X-rays, which hardly see H and put it too near the atom that it is bonded to."], "notes_on_the_results": {"notes": ["Relaxed Mg(OH)₂: space group P-3m1, 5 atoms in the primitive cell, 9.10 Å³ per atom, 2.13 g/cm³", "Neighbours: Mg has 6 O at 2.13 Å [MgO₆ octahedron, angles 82 to 98°]. O has 1 H at 0.97 Å and 3 Mg at 2.13 Å. H has 1 O at 0.97 Å, and faces 3 O at 2.76 Å (O–H···O 138°, beyond van der Waals contact). The shortest Mg–Mg distance is 3.21 Å.", "The strongest bonds, judged by their lengths, form layers, and the shortest contact between those is H–H at 2.15 Å. Between atoms other than H it is O–O at 3.54 Å.", "Formation energy: −1.781 eV per atom, from hcp Mg (space group P6_3/mmc), O₂ molecules and H₂ molecules.", "Magnetism: no moments survive from a start with parallel spins.", "Band gap (BLYP): 3.94 eV, direct, at Γ."]}, "run_times": {"this_calculation": ["BLYP single point (5 atoms, 245 k-points, spin-polarised): 1 s on 4 vCPUs (Intel Xeon).", "BLYP relaxation, 3 runs (5 atoms): from 1 s (240 k-points, 2 steps) to 8 s (245 k-points, 13 steps) on 4 vCPUs (Intel Xeon), summing to 11 s.", "BLYP single point with band energies, 2 runs (5 atoms, 240 k-points): 1 s (bands at 4 k-points) and 2 s (bands at 173 k-points) on 4 vCPUs (Intel Xeon).", "Together these used 60 vCPU-seconds."]}}